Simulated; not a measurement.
{"formula": "Fe13Co3", "space_group": "P4/mmm", "property": "Bader charges", "method": {"name": "r²SCAN, with Bader's analysis of the density", "program": "our DFT code", "known_error": "In our tests on over 100 crystals, our DFT code's and VASP's mean charges of an element differed by 0.01 e in the median, and by about 0.3 e at most, in perchlorates, where our DFT code's match a calculation with all the electrons."}, "notes": ["Sites are numbered by element in the order of the structure's list, and are given only where an element's atoms differ by 0.05 e or more.", "A Bader charge is not an oxidation state: in a salt it's usually smaller, and in an alloy it also counts how the atoms share the space.", "Our own script averages the atoms' charges, and gives any maximum of the density on a bond between two like atoms of a non-metal or metalloid to those atoms.", "Electrons between the atoms, as in an electride, count as an atom's unless the density has a maximum there.", "The remaining notes are on the crystal's structure and ground state.", "r²SCAN puts the magnetic metals Cr, Fe and Co too low in energy beside many of their compounds, so one that has been made can seem unstable, most of all where that element is among its competing phases.", "r²SCAN can give a metal moments that are too large, or that the real one lacks, and can choose the wrong order."], "structure": {"cell": {"a": 5.689, "c": 5.687}, "sites": [["Fe", "1a", 0, 0, 0], ["Fe", "2e", 0, 0.5, 0.5], ["Fe", "2f", 0, 0.5, 0], ["Fe", "8r", 0.2514, 0.2514, 0.2519], ["Co", "1b", 0, 0, 0.5], ["Co", "1c", 0.5, 0.5, 0], ["Co", "1d", 0.5, 0.5, 0.5]], "relaxed_in": "r²SCAN", "starting_structure": "a calculated one from the Materials Project"}, "values": {"mean_charges_e": {"Fe": 0.06, "Co": -0.26}, "charges_of_unlike_sites_e": {"Fe1": 0.0, "Fe2": -0.01, "Fe3": 0.0, "Fe4": 0.1}, "mean_basin_volumes_Å3": {"Fe": 11.4, "Co": 11.9}}, "ground_state": {"method": "r²SCAN", "program": "our DFT code", "energy_above_hull_meV_per_atom": 7, "magnetic_order": "ferromagnetic"}, "run_times": {"this_property": ["Our DFT code, r²SCAN single point with Bader charges (16 atoms, 432 k-points, spin-polarised): 55 s on 16 vCPUs (AMD EPYC)."]}}